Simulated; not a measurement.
{"formula": "Ba3InS4Cl", "space_group": "I4/mcm", "property": "the gap, split-off energies, and Rashba and valley splittings of an insulator", "method": {"name": "a study of the band edges with spin–orbit coupling, starting from the crystal as relaxed in r²SCAN+rVV10", "program": "dft", "settings": {"functional": "r2SCAN"}, "run_in": "r²SCAN with spin–orbit coupling", "as_run": ["The DFT code calculated the crystal again in r²SCAN with spin–orbit coupling, self-consistently and with no atom moved."], "in_general": "The DFT code finds the band edges self-consistently with spin–orbit coupling, on the ground state's structure. A Rashba or other linear coefficient is half the slope at which the spins' branches part, from where time reversal joins them. In r²SCAN, split-off energies lie typically 5% under the measurements in Carrier and Wei (arXiv:cond-mat/0403409). One giant Rashba splitting matches Sakano's photoemission (arXiv:1205.3005). The gaps are too narrow. The DFT code gives the levels and spins. Our own scripts take their differences and slopes, and take the crystal field out of a split-off energy by Hopfield's model."}, "notes": ["The DFT code calculated the crystal again in r²SCAN with spin–orbit coupling, self-consistently and with no atom moved.", "The crystal has an inversion, which with time reversal keeps every level twofold, so no band's spins are split."], "values": {"band_gap_with_spin–orbit_coupling_in_r²SCAN_in_eV": 3.27, "split-off_energy_of_the_valence_edge_in_r²SCAN_in_eV": 0.136, "spin_splitting_at_the_valence_edge_in_r²SCAN_in_meV": 0, "linear_coefficient_of_the_valence_edge's_spin_splitting_in_r²SCAN_in_eV_Å": 0, "share_of_Rashba's_pattern_in_the_valence_edge's_spins_in_r²SCAN_in_%": 0, "share_of_the_valence_edge's_spins_on_one_axis_in_r²SCAN_in_%": null, "overall_share_of_the_valence_edge's_spins_on_one_axis_in_r²SCAN_in_%": null, "split-off_energy_of_the_conduction_edge_in_r²SCAN_in_eV": null, "spin_splitting_at_the_conduction_edge_in_r²SCAN_in_meV": 0, "linear_coefficient_of_the_conduction_edge's_spin_splitting_in_r²SCAN_in_eV_Å": 0, "share_of_Rashba's_pattern_in_the_conduction_edge's_spins_in_r²SCAN_in_%": 0, "share_of_the_conduction_edge's_spins_on_one_axis_in_r²SCAN_in_%": null, "overall_share_of_the_conduction_edge's_spins_on_one_axis_in_r²SCAN_in_%": null, "valley_splitting_of_the_valence_edge_in_r²SCAN_in_meV": 0}, "structure": {"cell": {"a": 8.335, "c": 14.435}, "sites": [["Ba", "4a", 0, 0, 0.25], ["Ba", "8h", 0.1533, 0.6533, 0], ["In", "4b", 0, 0.5, 0.25], ["S", "16l", 0.1597, 0.6597, 0.3574], ["Cl", "4c", 0, 0, 0]], "relaxed_in": "r²SCAN+rVV10", "starting_structure": "a measured one from the Crystallography Open Database"}, "notes_on_the_results": {"notes": ["Band gap with the coupling: 3.27 eV, indirect, from Γ to the zone-boundary point k = (0, 0, 1), against 3.29 eV without it. Here k is in the reciprocal axes of the conventional cell.", "Without the coupling, the valence edge at Γ has three levels within 130 meV. With it, the second pair of levels there lies 106 meV lower than the first, and the third 217 meV lower. That fits one threefold level which the crystal field has split, with a split-off energy of 136 meV, though the levels' orbitals weren't examined.", "Without the coupling, the conduction edge isn't a threefold level that lies clear of the other bands, so it gets no split-off energy."]}, "run_times": {"this_calculation": ["r²SCAN single point, 2 runs (18 atoms): 8 s (16 k-points) and 17 s (75 k-points) on 4 vCPUs (AMD EPYC).", "r²SCAN single point with band energies (18 atoms, 16 k-points, bands at 38 k-points): 10 s on 16 vCPUs (AMD EPYC).", "r²SCAN single point with band energies, 2 runs (18 atoms, 16 k-points): 15 s (bands at 13 k-points) and 15 s (bands at 6 k-points) on 4 vCPUs (AMD EPYC).", "r²SCAN+SOC single point with band energies (18 atoms, 16 k-points, with a search for the band edges over many further k-points): 43 s on 16 vCPUs (AMD EPYC).", "Together these used 18 vCPU-minutes."]}}